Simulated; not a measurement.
{"formula": "YMn2Al", "space_group": "Pmc2_1", "property": "orbital make-up of the electronic states", "method": {"name": "r²SCAN, with Löwdin's projections of the states", "program": "our DFT code", "known_error": "In our tests on 61 crystals, our DFT code and VASP agreed within 0.05 eV on a centre and 1 point on a share nine times in ten, but another choice of orbitals often changes a share by 10 to 60% of itself, and typically moves a centre by 0.1 eV, or by 0.3 for an early metal's d and 0.7 for a metal's p."}, "notes": ["Our DFT code projects the states on free atoms' orbitals, made orthogonal by Löwdin's method, and our own script averages over energy, so counts and shares are approximate.", "A shell's centre is the mean energy of the middle 80% of its filled states, over all its element's atoms, and its marks are the means around their 10% and 90% points. Its count includes its share of the bonds, so a formally empty shell has one too.", "Energies are from the Fermi level, and states are counted down to −12 eV, or −17 for Y 4d and Al 3p. A shell may have gaps between its marks, so its centre is a mean and needn't be a level. Weight in a distant band can pull a mark far out, and the centre too.", "Densities of states are of both spins, and are converged to about 5%, except beside narrow peaks and in dips. Those at the Fermi level are averaged over about 0.1 eV, so beside a steep edge they take in its tail.", "The rest of the states lies in shells that aren't named, such as most elements' outer s, or in no orbital, as between the atoms. Most metals' empty p shells aren't projected on, so their neighbours' counts and shares take in part of that weight.", "The d shell of Y is wide enough to take in part of the neighbours' states, so its weight in the filled states and at the Fermi level can be too high.", "The remaining notes are on the crystal's structure and ground state.", "r²SCAN can give a metal moments that are too large, or that the real one lacks, and can choose the wrong order.", "r²SCAN's large moments on Mn made several metals' volumes over 5% too large in our tests."], "caution": "The crystal's structure or ground state is in some doubt; see the notes after the results.", "values": {"filled_shells": {"Y 4d": {"electrons_per_atom": 2.2, "centre_eV": -1.97, "lower_mark_eV": -4.9, "upper_mark_eV": -0.4}, "Mn 3d": {"electrons_per_atom": 5.6, "centre_eV": -3.12, "lower_mark_eV": -4.2, "upper_mark_eV": -1.1}, "Al 3p": {"electrons_per_atom": 2.6, "centre_eV": -2.33, "lower_mark_eV": -5.0, "upper_mark_eV": -0.6}}, "states_at_the_fermi_level_per_eV_per_atom": 0.3, "mean_states_per_eV_per_atom_in_ranges_from_the_fermi_level": {"−1.5 to 0 eV": 0.7, "−0.3 to 0 eV": 0.46, "0 to 0.3 eV": 0.48, "0 to 1.5 eV": 0.9}, "shares_at_the_fermi_level_percent": {"Mn 3d": 49, "Y 4d": 23, "Al 3p": 14, "the rest": 13}, "states_at_the_fermi_level_per_eV_per_atom_of_its_element": {"Y 4d": 0.28, "Mn 3d": 0.29, "Al 3p": 0.17}}, "structure": {"cell": {"a": 4.218, "b": 7.011, "c": 5.185}, "sites": [["Y", "2a", 0, 0.1793, 0], ["Mn", "2a", 0, 0.3871, 0.4905], ["Mn", "2b", 0.5, 0.4934, 0.7939], ["Al", "2b", 0.5, 0.162, 0.5269]], "relaxed_in": "r²SCAN", "starting_structure": "a calculated one from the Alexandria database"}, "ground_state": {"method": "r²SCAN", "program": "our DFT code", "energy_above_hull_meV_per_atom": 48, "magnetic_order": "antiferromagnetic"}, "notes_on_the_results": {"notes": ["Within 1.5 eV of the Fermi level the density of states, per eV and atom and averaged over about 0.1 eV, is highest (1.28) at the upper end of that range. Within 1.5 eV of the Fermi level it is lowest (0.29) at −0.05 eV.", "The remaining notes are on the crystal's structure and ground state.", "The crystal's relaxation began in space group Pmma with 8 atoms in the primitive cell, and didn't keep that symmetry.", "Against the structure on which the magnetic orders were first compared, the lowest one's relaxation strains the crystal by up to 2.8% and shifts atoms by up to 0.16 Å."]}, "run_times": {"this_property": ["Our DFT code, r²SCAN single point with density of states (16 atoms, 189 k-points, 1,040-point k-mesh for the density of states, spin-polarised): 96 s on 16 vCPUs (AMD EPYC)."]}}